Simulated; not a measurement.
{"formula": "Rb2MgNp2Se6", "space_group": "C2/m", "property": "magnetic ordering temperature, exchange couplings and magnons", "method": {"name": "r²SCAN linear response, with a classical Monte Carlo", "program": "The DFT code and UppASD 6.0.2", "known_error": "Our tests had too few crystals with such spins to give its error."}, "notes": ["These values belong to the calculated collinear order, which may well not be the real one, and another order would have others.", "The spins are turned slightly, with all the electrons free to relax, and the energy is mapped on E = −Σ J e·e over pairs of unit vectors, so a positive J favours parallel spins.", "The response is on a k-mesh of 30 points, with 232 empty bands and a smearing of 0.05 eV.", "The Curie–Weiss temperature is much rougher than an ordering temperature, and can have the wrong sign where couplings compete.", "With the same couplings, quantum spins S would have mean-field and Curie–Weiss temperatures (S + 1)/S times as large as these classical ones.", "The remaining notes are on the crystal's structure and ground state.", "A partly filled 5f shell has several states in r²SCAN, and a calculation can end in one that is up to 0.1 eV per atom above the lowest, with another gap and another ranking of the magnetic orders.", "The ground state's moments on neptunium are the spins alone, without the orbital moments that spin–orbit coupling brings. The real moments on neptunium, and their order, may be quite different, or they may vanish.", "r²SCAN puts the filled 5f levels of neptunium too high and the empty ones too low, so the real gap may be much wider than r²SCAN's.", "With spin–orbit coupling a gap in r²SCAN+rVV10 is usually too narrow, so it needn't be nearer the real one than the gap without.", "r²SCAN+rVV10 can choose the wrong magnetic order, or give one to a crystal that really has none."], "caution": "Some of these results are doubtful; see the notes after them.", "values": {"neel_temperature_K": null}, "structure": {"cell": {"a": 7.114, "b": 12.292, "c": 8.382, "beta": 106.24}, "sites": [["Rb", "4g", 0, 0.1656, 0], ["Mg", "2c", 0, 0, 0.5], ["Np", "4h", 0, 0.3334, 0.5], ["Se", "4i", 0.267, 0, 0.3099], ["Se", "8j", 0.2293, 0.1656, 0.6913]], "relaxed_in": "r²SCAN+rVV10", "starting_structure": "a calculated one from the Alexandria database"}, "ground_state": {"method": "r²SCAN+rVV10", "program": "dft", "energy_above_hull_meV_per_atom": 18, "magnetic_order": "antiferromagnetic"}, "notes_on_the_results": {"notes": ["Because of the f moments of Np, none of the figures below is given as a value.", "In this calculation it is an insulator. Its spins are Np 3.00 μB, with what they induce around them. Spin–orbit coupling is left out, and the functional describes the f moments of Np badly, so what follows may be far from the truth.", "The chief couplings in meV, each with the first atom's number of such neighbours and how their spins lie: Np–Np +2.46 (3 at 4.10 Å, opposed), +0.09 (6 at 7.11 Å, parallel), −0.26 (1 at 8.20 Å, opposed), −0.18 (2 at 8.20 Å, opposed).", "All of one atom's couplings add up to: Np −6.31 meV. In such a sum each counts as positive where it favours this order. The model fades them out between 7 and 14 Å, and each sum is of the faded ones, though the chief couplings are given whole. In the model, parallel spins lie 6.8 meV per spin below this order, with the structure held.", "Cooled in UppASD, the model ends in another collinear order, 6.9 meV per spin below this order. In that state the Np–Np pairs at 4.10 Å that are opposed in this order have a mean cosine of +1.00, and the Np–Np pairs at 8.20 Å that are opposed in this order have a mean cosine of +1.00.", "In a classical Monte Carlo (UppASD) the cooled state orders at 11 K, against 29 K in mean field. That state isn't the collinear order that was calculated. Couplings from small turns may not hold so far from the calculated order, so they suggest only that turning some spins would lower it. In one direction its order has next to no stiffness, since its layers or chains are hardly coupled or since couplings cancel, and a lone layer or chain of such spins never quite orders. So the Monte Carlo's figure is only an estimate: the temperature at which the order spreads across the finite sample that was simulated, or across one of its layers. Whether and where the real crystal orders would depend on its anisotropy and on quantum fluctuations, which are left out. The Curie–Weiss temperature is +28 K for these classical spins.", "In our tests this response put near neighbours' couplings up to about 4 meV too far in favour of the order that it started from. With couplings as weak as these, that can decide whether the order is stable, and raise its temperature and its magnons' energies and speeds.", "The remaining notes are on the crystal's structure and ground state.", "The ground state's band edges weren't searched for again with spin–orbit coupling, so its gap with that may be too wide."]}, "run_times": {"this_property": ["r²SCAN single point (22 atoms, 32 k-points, spin-polarised, light settings): 61 s on 16 vCPUs (Intel Xeon).", "r²SCAN single point with exchange couplings (22 atoms, 30 k-points, spin-polarised): 7.0 min on 32 vCPUs (Intel Xeon).", "UppASD, classical Heisenberg Monte Carlo temperature scan with the model's ground state (4 spins and 120 couplings per cell, supercells of some thousands of spins): 47 s on 16 vCPUs (AMD EPYC).", "Together these used 4.2 vCPU-hours."]}}